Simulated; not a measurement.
{"formula": "Th6RuSn2", "space_group": "P-62m", "property": "Bader charges", "method": {"name": "r²SCAN, with Bader's analysis of the density", "program": "our DFT code", "known_error": "In our tests on over 100 crystals, our DFT code's and VASP's mean charges of an element differed by 0.01 e in the median, and by about 0.3 e at most, in perchlorates, where our DFT code's match a calculation with all the electrons."}, "notes": ["Sites are numbered by element in the order of the structure's list, and are given only where an element's atoms differ by 0.05 e or more.", "A Bader charge is not an oxidation state: in a salt it's usually smaller, and in an alloy it also counts how the atoms share the space.", "Our own script averages the atoms' charges, and gives any maximum of the density on a bond between two like atoms of a non-metal or metalloid to those atoms.", "Electrons between the atoms, as in an electride, count as an atom's unless the density has a maximum there.", "The values leave out spin–orbit coupling."], "structure": {"cell": {"a": 8.677, "c": 4.016}, "sites": [["Th", "3f", 0.4087, 0, 0], ["Th", "3g", 0.7571, 0, 0.5], ["Ru", "1a", 0, 0, 0], ["Sn", "2d", "1/3", "2/3", 0.5]], "relaxed_in": "r²SCAN", "starting_structure": "a calculated one from the Alexandria database"}, "values": {"mean_charges_e": {"Th": 0.86, "Ru": -1.95, "Sn": -1.59}, "charges_of_unlike_sites_e": {"Th1": 0.93, "Th2": 0.78}, "mean_basin_volumes_Å3": {"Th": 28.5, "Ru": 25.9, "Sn": 32.5}}, "ground_state": {"method": "r²SCAN", "program": "our DFT code", "energy_above_hull_meV_per_atom": 13, "magnetic_order": "none"}, "run_times": {"this_property": ["Our DFT code, r²SCAN single point with Bader charges (9 atoms, 432 k-points): 45 s on 4 vCPUs (Intel Xeon)."]}}